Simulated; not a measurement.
{"formula": "La3PSe2", "space_group": "P-3m1", "property": "relaxed structure and formation energy", "method": {"name": "r²SCAN+rVV10", "program": "dft"}, "notes": ["A learned potential took the relaxation's first steps, and DFT finished it. No distortion of lower symmetry was looked for, except any that an order of spins or orbitals brings, so the crystal may be unstable against one.", "The hull is built from a list of measured and predicted phases of these elements, in the same method. Most of those were relaxed by a learned potential and then loosely by DFT, which in a few left the potential's cell as it was.", "The states at the Fermi level are averaged over about 0.1 eV.", "A label such as La1 counts that element's sites, in the structure's order.", "The formation energy is relative to double hcp La, black P (measured enthalpies usually start from red P or else from white P, which lies higher) and trigonal Se."], "structure": {"cell": {"a": 4.279, "c": 10.574}, "sites": [["La", "1a", 0, 0, 0], ["La", "2d", "1/3", "2/3", 0.3444], ["P", "1b", 0, 0, 0.5], ["Se", "2d", "1/3", "2/3", 0.8327]], "relaxed_in": "r²SCAN+rVV10", "before_relaxation": {"source": "a calculated one from the Open Quantum Materials Database", "space_group": "P-3m1", "cell": {"a": 4.289, "c": 10.591}, "sites": [["La", "1a", 0, 0, 0], ["La", "2d", "1/3", "2/3", 0.3448], ["P", "1b", 0, 0, 0.5], ["Se", "2d", "1/3", "2/3", 0.8322]]}}, "values": {"formation_energy_eV_per_atom": -2.172, "energy_above_hull_meV_per_atom": 15, "cohesive_energy_eV_per_atom": 5.78, "band_gap_eV": 0.0, "states_at_fermi_level_per_eV_per_atom": 0.44, "unenhanced_sommerfeld_coefficient_mJ_per_K2_per_mol_of_atoms": 1.03, "density_g_per_cm3": 6.0, "volume_Å3_per_atom": 27.95, "magnetic_order": "none", "dimensions_of_bonding": 3, "is_polar": false, "nearest_neighbours_Å": {"La–P": 2.97, "La–Se": 3.04}, "neighbours": {"La1": "6 Se at 3.04 Å [LaSe₆ octahedron]", "La2": "3 P at 2.97 Å and 3 Se at 3.10 Å [LaP₃Se₃ octahedron]", "P": "6 La at 2.97 Å", "Se": "6 La (3 at 3.04 and 3 at 3.10 Å)"}, "lowest_mixture_of_other_formulas": [{"formula": "La8P3Se5", "space_group": "R-3m", "share_of_atoms": 0.8, "formation_energy_eV_per_atom": -2.171, "structure_is_by_analogy": true}, {"formula": "La6PSe5", "space_group": "C2/m", "share_of_atoms": 0.2, "formation_energy_eV_per_atom": -2.236, "structure_is_from": "Alexandria"}], "energy_above_that_mixture_meV_per_atom": 13}, "notes_on_the_results": {"notes": ["Through its 6 Se, La1 shares edges with 12 La, and corners with 6 La (La–Se–La 178°). Through its 3 P and 3 Se, La2 shares edges with 12 La, and corners with 6 La (La–P/Se–La 178 to 180°).", "The crystal lies 15 meV per atom above another structure of this formula, one built by analogy with a form of La₃PTe₂, in space group C2/m. That structure has a formation energy of −2.187 eV per atom and 28.0 Å³ per atom, and is listed with 12 atoms in its primitive cell. On its own mesh of k-points, that structure's gap is zero in r²SCAN+rVV10.", "No lower state came from starting with parallel or opposed spins. The first, coarse run had moments, which died in the relaxation."], "on_the_method": {"known_error": "On compounds with a large volume per atom in our tests, it missed measured formation enthalpies by 0.06 eV per atom and volumes by 1.7% on average. Its competing phases and elements may have used any of our builds. Put on one zero, their energies agreed within 0.13 meV per atom in nine of ten, but about one magnetic run in fifty ended in another state."}}, "run_times": {"relaxation_and_ground_state": ["The learned potential PET-MAD, first guess at the structure, which DFT may not use (6 atoms): 14 s on 4 vCPUs (AMD EPYC).", "r²SCAN+rVV10 single point, 7 runs (6 atoms): from 5 s (243 k-points, light settings) to 15 s (576 k-points) on 4 vCPUs (Intel Xeon), summing to 72 s.", "r²SCAN+rVV10 single point, 3 runs (12 atoms, 128 k-points, spin-polarised, light settings): 15 to 19 s each on 16 vCPUs (Intel Xeon), summing to 49 s.", "r²SCAN+rVV10 relaxation, 3 runs (6 atoms, 4 steps): from 6 s to 16 s (both of those: 243 k-points, spin-polarised) on 16 vCPUs, summing to 29 s.", "r²SCAN+rVV10 single point with band energies (6 atoms, 243 k-points, bands at 139 k-points): 11 s on 16 vCPUs (Intel Xeon).", "Together these used 29 vCPU-minutes."]}}